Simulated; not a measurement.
{"formula": "BaFeRhO6", "space_group": "P312", "property": "relaxed structure and formation energy", "method": {"name": "r²SCAN+U (U = 2.5 eV on Fe)", "program": "dft", "known_error": "On oxides and halides with a U in our tests, it missed measured formation enthalpies by 0.03 eV per atom and volumes by 1% on average. Its competing phases and elements may have used any of our builds. Put on one zero, their energies agreed within 0.13 meV per atom in nine of ten, but about one magnetic run in fifty ended in another state."}, "notes": ["A learned potential took the relaxation's first steps, and DFT finished it. No distortion of lower symmetry was looked for, except any that an order of spins or orbitals brings, so the crystal may be unstable against one.", "The hull is built from a list of measured and predicted phases of these elements, in the same method. Most of those were relaxed by a learned potential and then loosely by DFT, which in a few left the potential's cell as it was.", "The energies of the metals with a U, and of O₂, F₂ and Cl₂, each have a shift that is fitted to measured formation enthalpies.", "The formation energy is relative to bcc Ba, Fe's fitted energy, fcc Rh and O₂'s fitted energy.", "Our list of phases has no other structure of this formula, so none was compared.", "Its gap is called direct or indirect in the zone of the magnetic cell, which is twice as large as the crystal's primitive cell and folds its bands.", "The calculation leaves out spin–orbit coupling, which is strong on Rh, and can change or remove the moments, and with them the order and any gap.", "r²SCAN+U can choose the wrong magnetic order, or give one to a crystal that really has none."], "caution": "Some of these results are doubtful; see the notes after them.", "structure": {"cell": {"a": 5.095, "c": 5.671}, "sites": [["Ba", "1a", 0, 0, 0], ["Fe", "1d", "1/3", "2/3", 0.5], ["Rh", "1f", "2/3", "1/3", 0.5], ["O", "6l", 0.0119, 0.3965, 0.6872]], "relaxed_in": "r²SCAN+U (U = 2.5 eV on Fe)", "before_relaxation": {"source": "a calculated one from the Alexandria database", "space_group": "C2", "cell": {"a": 5.311, "b": 8.951, "c": 5.73, "beta": 91.13}, "sites": [["Ba", "2a", 0, 0, 0], ["Fe", "2b", 0, 0.6704, 0.5], ["Rh", "2b", 0, 0.3339, 0.5], ["O", "4c", 0.1077, 0.5074, 0.6916], ["O", "4c", 0.1895, 0.2011, 0.6967], ["O", "4c", 0.1896, 0.8108, 0.6843]]}}, "values": {"formation_energy_eV_per_atom": -1.497, "energy_above_hull_meV_per_atom": 84, "band_gap_eV": 0.63, "gap_is_direct": true, "least_direct_gap_eV": 0.63, "density_g_per_cm3": 5.11, "volume_Å3_per_atom": 14.17, "magnetic_order": "antiferromagnetic", "kind_of_order_is_decided_in_this_method": true, "net_moment_μB_per_formula_unit": 0.0, "dimensions_of_bonding": 3, "is_polar": false, "nearest_neighbours_Å": {"Fe–O": 1.86, "Rh–O": 1.94, "Ba–O": 2.67}, "neighbours": {"Ba": "6 O at 2.67 Å [BaO₆ octahedron, angles 81 to 101°; 6 more O at 3.58 Å]", "Fe": "6 O at 1.86 Å [FeO₆ octahedron, angles 80 to 100°]", "Rh": "6 O at 1.94 Å [RhO₆ octahedron, angles 76 to 100°]", "O": "1 Fe at 1.86 Å, 1 Rh at 1.94 Å (Fe–O–Rh 102°) and 1 Ba at 2.67 Å"}, "shortest_distances_of_other_pairs_Å": {"Fe–Rh": 2.94}, "lowest_mixture_of_other_formulas": [{"formula": "Ba3Fe2RhO9", "space_group": "P6_3mc", "share_of_atoms": 0.556, "formation_energy_eV_per_atom": -2.141, "structure_is_by_analogy": true}, {"formula": "RhO2", "space_group": "P4_2/mnm", "share_of_atoms": 0.222, "formation_energy_eV_per_atom": -1.055, "structure_is_from": "the Materials Project"}, {"formula": "O2", "share_of_atoms": 0.13}, {"formula": "Fe2O3", "space_group": "R-3c", "share_of_atoms": 0.093, "formation_energy_eV_per_atom": -1.703, "structure_is_from": "the Materials Project"}], "energy_above_that_mixture_meV_per_atom": 84}, "notes_on_the_results": {"notes": ["The crystal's relaxation began in space group C2 with 9 atoms in the primitive cell, and ended within 0.03 Å of the higher symmetry of space group P312.", "Through its 6 O, Ba shares corners with 6 Fe and 6 Rh. Through its 6 O, Fe shares edges with 3 Rh, and corners with 6 Ba. Through its 6 O, Rh shares edges with 3 Fe, and corners with 6 Ba.", "Occupations of the d shells' natural orbitals, out of 1 for each spin, with U = 2.5 eV on Fe: Fe, majority 0.99 × 3, 0.70 × 2 and minority 0.41 × 2, 0.25 × 2, 0.18.", "The crystal has moments on Rh, which has no U, and in our tests on such compounds the gap in r²SCAN+U was typically a third of HSE06's."]}, "run_times": {"relaxation_and_ground_state": ["The learned potential PET-OMat, first guess at the structure, which DFT may not use (9 atoms): 8 s on 4 vCPUs (Intel Xeon).", "r²SCAN+U single point, 18 runs (9 atoms): from 11 s (144 k-points, light settings) to 56 s (360 k-points, spin-polarised) on 4 vCPUs (AMD EPYC), summing to 7.7 min.", "r²SCAN+U single point, 15 runs (spin-polarised): from 11 s (18 atoms, 72 k-points, light settings) to 27 s (9 atoms, 672 k-points) on 16 vCPUs (AMD EPYC), summing to 3.6 min.", "r²SCAN+U search for the lowest filling of the orbitals (9 atoms, 3×3×3 k-mesh, spin-polarised, light settings): 66 s on 4 vCPUs (AMD EPYC).", "r²SCAN+U relaxation, 10 runs: from 16 s (9 atoms, 300 k-points, spin-polarised, 2 steps) to 35 s (9 atoms, 300 k-points, spin-polarised, 8 steps) on 16 vCPUs, summing to 4.0 min.", "r²SCAN+U single point with band energies, 2 runs (18 atoms, 180 k-points, spin-polarised): 35 s (bands at 38 k-points) and 70 s (bands at 152 k-points) on 16 vCPUs (AMD EPYC).", "Together these used 3.1 vCPU-hours."]}}